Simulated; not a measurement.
{"formula": "MnO", "space_group": "Fm-3m", "property": "each d shell's own U and V, and the gap and moments with them", "method": {"name": "linear response for U and V in r²SCAN, starting from the crystal as relaxed in r²SCAN+U (U = 1.7 eV on Mn)", "program": "dft", "settings": {"element": "Mn"}, "run_in": "r²SCAN+U+V", "as_run": ["The DFT code calculated U and V by linear response in r²SCAN, from small finite shifts of the levels, in the ground state's magnetic order and with no atom moved, and repeated that until they were self-consistent."], "by_quantity": ["band gap, spin moment of Mn: r²SCAN with its own U and V"], "in_general": "U, the repulsion within a d shell, and V, that with the ligands' p shells, come from their occupations' response to shifted levels, self-consistently in r²SCAN, on the ground state's structure and magnetic order. A U belongs to its functional and orbitals, here the 2+ ions'. Gaps missed measured ones by 0.4 eV on average in chlorides, bromides and chalcogenides, and 1 in oxides. MnF₂'s is over 3 eV too narrow. The DFT code calculates the states, their responses and each U and V. Our own scripts take means, gaps and orbitals' shares from its outputs, and the middle of any V that it gives only as a range.", "caveats": ["U and V are calculated, but the orbitals on which they act were chosen here partly for giving gaps nearer to some measured ones, perhaps including this crystal's."]}, "notes": ["The DFT code calculated U and V by linear response in r²SCAN, from small finite shifts of the levels, in the ground state's magnetic order and with no atom moved, and repeated that until they were self-consistent."], "values": {"mean_U_by_linear_response_in_r²SCAN_in_eV": 5.09, "mean_V_to_the_ligands_by_linear_response_in_r²SCAN_in_eV": 0.61, "band_gap_by_r²SCAN+U+V_in_eV": 2.65, "band_gap_by_r²SCAN+U_with_its_own_U_and_no_V_in_eV": 2.66, "largest_moment_of_an_atom_by_r²SCAN+U+V_in_μB": 4.32}, "structure": {"cell": {"a": 4.442}, "sites": [["Mn", "4a", 0, 0, 0], ["O", "4b", 0.5, 0.5, 0.5]], "relaxed_in": "r²SCAN+U (U = 1.7 eV on Mn)", "starting_structure": "a measured one from the Crystallography Open Database"}, "notes_on_the_results": {"notes": ["U: Mn 5.09 eV. V: Mn–O 0.61 eV at 2.22 Å.", "Raising the d levels of one Mn atom drives electrons out of its shell at 0.0417 per eV with the potential held, and at 0.0344 once the other electrons have responded. U is roughly the difference of those two rates' reciprocals.", "Occupations of the natural d orbitals, out of 1: Mn, 5.19 electrons, majority 1.00 × 5 and minority 0.07 × 2, 0.02 × 3.", "Band gap: U and V give 2.65 eV, the same U alone gives 2.66 eV, and plain r²SCAN gives 1.65 eV.", "Moments within atomic spheres, with U and V, with the same U alone and with neither, in turn: Mn 4.32, 4.33 and 4.19 μB.", "Within 0.3 eV of the k-mesh's band edges, the valence band is 69% O p and 30% Mn d, and the conduction band almost wholly of other orbitals than Mn d and O p. Here d is counted on the 2+ ions' orbitals, and the other orbitals are all the rest, such as s bands and the other cations' empty shells. So large a U sinks the filled d levels too far: the top came out mostly O p even in oxides whose real top is a 3d shell's, such as LiCoO₂, so this can't show whether the real top is d or p."]}, "run_times": {"this_calculation": ["r²SCAN+U+V self-consistent Hubbard parameters by finite-difference linear response in the cell and a supercell, with ground states and bands (32 atoms, 4 k-points, spin-polarised): 3.6 min on 16 vCPUs (Intel Xeon)."]}}